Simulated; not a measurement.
{"material": "amorphous SiO₂/largely crystalline HfO₂ with an oxide layer of 75% Ce and 25% Eu", "family": "dipole layers between amorphous silica and largely crystalline hafnia", "design": {"dopant": "Eu", "codopant": "Ce", "share": 75}, "added_cations_1e14_per_cm2": {"Ce": 5.44, "Eu": 1.81}, "method": "Learned potentials made this structure. NEP89 quenched the two films, and PET-MAD relaxed them, and then, with every mass set to 25 u, melted the middle of the stack at 5000 K, held it at 3200 K for 4.5 ps, cooled it to 1400 K in 9 ps and then to 100 K, and relaxed it. r²SCAN in VASP at 420 eV (PAW, Γ point, dipole correction) then relaxed it for up to 12 steps, towards 0.12 eV/Å. Atoms tagged 0 stayed where the potentials put them, and those tagged 2 moved as one body. A threshold shift is the vacuum step of a blank, which is the same stack with a layer of HfO₂, less this stack's. The learned potential is poor for open 4f shells, so it melted Y in place of Eu, and only the DFT relaxation tells the two apart. There Eu is trivalent, with its 4f electrons held in the core, so their levels are left out of the gap. Our DFT code has no PAW file of Eu, Gd or Yb with 4f in the core, so VASP calculated these cells. The undoped ones are our DFT code's.", "check_against_measurements": "This method missed its check: for six elements, differences between mean shifts were 0.32 V off, where 0.25 was allowed and predicting no change gives 0.44. That supports a large change's direction, and not its size. The other quantities are unchecked. No measured shift was compared for Ce. No measured shift was compared for Eu.", "limits": "There is no silicon channel, gate metal or fixed charge, and the layer was put at the interface by hand. The potentials have no explicit long-range electrostatics. PET-MAD's energies favour large dipoles more than r²SCAN's do, so it probably exaggerates differences between layers. The slab's free faces can set its gap. The melt's height is fixed by an assumed volume for each oxide, which the added thickness mostly repeats.", "note": "This is one small glass. Its step scatters from glass to glass by 0.6 to 1.2 V, depending on the layer, so only the mean of many is a prediction. A state's shares are of its weight inside VASP's PAW spheres, and another division would give other shares.", "zero_of_the_shifts": "The blank only adds HfO₂ to HfO₂, which should shift nothing, yet its vacuum step lies 0.26 ± 0.05 V from that of the stack with no layer, for an unknown cause. So the zero of these shifts is unsure by about that much, and those from the blank were mostly more negative than the measured ones.", "threshold_shift_of_all_cells_V": {"mean": -0.483, "standard_error": 0.062, "cells": 123, "mean_from_the_stack_with_no_layer": -0.203}, "r2SCAN": {"vacuum_step_hafnia_less_silica_eV": -1.808, "slab_gap_eV": 1.171, "highest_filled_state_shares": {"O": 0.93, "Si": 0.0, "Hf": 0.05, "Ce": 0.01, "Eu": 0.02}, "lowest_empty_state_shares": {"O": 0.01, "Si": 0.0, "Hf": 0.0, "Ce": 0.99, "Eu": 0.0}, "threshold_shift_V": 0.133, "largest_force_left_eV_per_angstrom": 0.177, "dopants": {"Ce": {"effective_coordination_number": 5.27, "oxygen_bond_angstrom": 2.264, "share_of_its_oxygens_on_Si": 0.5, "share_of_its_oxygens_on_Hf": 0.54}, "Eu": {"effective_coordination_number": 6.18, "oxygen_bond_angstrom": 2.346, "share_of_its_oxygens_on_Si": 0.2, "share_of_its_oxygens_on_Hf": 0.8}}, "Si_O_Si_bridges": 39, "oxygens_on_one_Si": 18, "O_O_bonds": 0}, "structure_from_the_learned_potentials": {"cell_angstrom": [10.5, 10.5, 30.0], "elements": "O O O Si O O O Si Si Si O O O O Si O O O O O O O O O O Si Si O O O Si Si O Si O O Si O O O Si Si Si O Si O O Si O O O O O O O O Si O Si O O Si Si O Si O Si Si O Si O O O Hf O O Hf O O Hf O O O Hf O O Hf Hf Hf O O Hf Hf O O O Hf Hf O O O O O O O Hf O Hf Hf Hf O O O O O O O Hf O O Hf O O Hf O Hf O O O Hf Hf O Hf O O O O O O O O Hf Hf O Ce Eu O O Ce Ce Ce O O O O O O O Eu Ce O O O Ce O O O", "tags": "10011101101011011000001010011010111000100000101001110010001011000011011122122111111212222111221121222212211112121222111122112111111121211222212111111111111111111111111", "positions_angstrom": [[4.657, 10.482, 11.257], [8.244, 7.063, 5.44], [1.873, 1.411, 7.26], [3.119, 2.832, 14.17], [3.322, 3.96, 15.301], [2.333, 6.185, 10.43], [1.326, 9.439, 7.529], [7.379, 5.989, 11.494], [0.212, 3.149, 9.647], [7.905, 9.722, 8.736], [8.267, 1.09, 15.046], [9.821, 8.393, 6.719], [6.702, 10.153, 12.722], [10.207, 2.14, 13.65], [4.308, 3.884, 6.649], [2.292, 10.265, 12.392], [4.522, 2.318, 13.487], [9.495, 9.501, 9.066], [7.973, 9.884, 5.525], [5.726, 4.216, 5.926], [7.394, 2.097, 5.793], [3.8, 10.243, 7.754], [10.463, 2.046, 16.268], [7.485, 3.846, 7.842], [7.52, 5.833, 9.82], [7.238, 3.66, 6.229], [0.405, 1.994, 7.009], [1.835, 3.431, 9.468], [8.048, 7.301, 12.18], [1.698, 5.361, 7.996], [2.489, 6.949, 11.85], [2.68, 9.256, 8.376], [4.211, 3.836, 10.844], [3.294, 9.653, 11.258], [0.132, 2.745, 11.213], [7.784, 0.582, 7.855], [1.443, 4.853, 6.465], [3.001, 4.612, 5.954], [2.056, 3.079, 12.996], [8.394, 4.509, 5.451], [8.338, 4.94, 8.7], [3.43, 1.327, 7.649], [1.965, 6.646, 8.935], [0.536, 7.417, 8.992], [6.291, 0.199, 11.244], [4.382, 4.26, 8.253], [9.608, 4.323, 9.532], [0.031, 8.687, 8.121], [7.431, 8.528, 7.697], [2.439, 9.685, 9.905], [2.964, 5.988, 13.031], [3.668, 8.118, 11.686], [0.649, 3.451, 6.372], [0.347, 5.81, 5.662], [7.003, 9.824, 10.064], [4.195, 2.248, 6.562], [9.213, 5.822, 5.977], [9.158, 5.789, 7.604], [1.229, 9.196, 13.15], [9.852, 1.128, 6.129], [3.934, 6.986, 16.277], [0.457, 3.244, 12.731], [8.248, 0.815, 6.301], [3.086, 7.684, 8.316], [8.273, 8.459, 6.282], [10.147, 2.132, 8.404], [10.325, 1.433, 17.767], [3.503, 3.457, 9.468], [3.798, 1.894, 9.121], [9.395, 2.254, 15.028], [2.094, 8.961, 14.487], [7.782, 4.483, 12.016], [9.219, 0.838, 22.284], [5.295, 9.674, 22.985], [5.403, 0.986, 15.892], [4.021, 2.532, 24.182], [5.494, 5.995, 22.672], [3.015, 9.302, 20.504], [9.595, 7.694, 21.767], [1.221, 3.901, 19.701], [10.004, 2.684, 18.849], [10.395, 8.202, 17.575], [9.174, 7.383, 14.958], [2.915, 7.557, 23.928], [2.962, 4.971, 19.582], [1.127, 4.208, 22.489], [5.388, 2.462, 22.642], [7.848, 0.795, 23.82], [0.457, 6.204, 22.472], [9.116, 0.383, 17.745], [1.138, 6.011, 15.947], [2.017, 0.388, 20.071], [2.674, 4.211, 23.791], [3.476, 9.512, 24.377], [8.982, 3.533, 21.829], [7.24, 6.748, 21.627], [0.056, 2.406, 22.749], [0.078, 7.487, 19.524], [6.094, 7.943, 23.474], [6.943, 5.782, 24.169], [3.881, 4.115, 22.146], [6.409, 4.18, 22.265], [5.322, 8.565, 14.687], [8.809, 9.316, 23.782], [1.22, 8.152, 23.019], [6.594, 7.482, 19.816], [1.269, 2.189, 20.828], [5.268, 8.531, 16.926], [8.305, 3.196, 19.872], [8.07, 7.416, 23.343], [10.208, 9.667, 13.327], [9.217, 2.465, 24.301], [5.091, 6.152, 20.534], [1.544, 2.541, 24.354], [1.645, 5.966, 24.233], [1.199, 0.549, 22.813], [6.592, 1.763, 11.113], [5.82, 0.494, 19.986], [7.379, 9.128, 16.142], [1.516, 6.835, 20.919], [10.306, 9.645, 22.22], [3.948, 7.585, 22.27], [3.802, 0.968, 19.154], [4.88, 4.229, 19.837], [6.232, 10.352, 24.56], [8.535, 7.684, 17.041], [6.151, 10.154, 18.194], [4.752, 7.986, 18.825], [5.271, 2.432, 20.569], [3.314, 7.388, 20.15], [7.347, 0.694, 16.811], [0.362, 9.564, 20.3], [7.981, 4.108, 23.667], [8.508, 7.728, 19.18], [6.512, 0.733, 22.255], [10.329, 5.343, 19.781], [6.625, 6.978, 17.587], [6.742, 2.547, 24.15], [9.373, 5.841, 23.679], [3.898, 0.735, 22.306], [4.1, 5.823, 24.191], [9.98, 5.515, 15.027], [2.774, 0.931, 23.953], [7.441, 2.625, 17.468], [3.412, 1.692, 17.18], [2.875, 5.175, 17.1], [1.931, 3.304, 17.926], [7.554, 1.442, 19.897], [5.889, 3.519, 12.105], [4.327, 10.476, 14.345], [4.738, 6.447, 14.09], [4.742, 3.917, 17.848], [5.803, 5.949, 12.035], [8.811, 3.769, 15.2], [6.947, 4.563, 19.343], [2.733, 1.457, 15.049], [1.263, 0.705, 18.177], [6.046, 9.174, 20.899], [1.846, 8.23, 16.52], [6.942, 4.546, 16.85], [1.177, 7.826, 12.238], [0.06, 4.726, 13.261], [6.072, 5.11, 14.911], [8.235, 8.931, 13.663], [8.835, 5.696, 16.848], [2.022, 7.28, 18.533], [3.608, 9.746, 16.642]]}, "structure_after_r2SCAN": {"cell_angstrom": [10.5, 10.5, 30.0], "elements": "O O O Si O O O Si Si Si O O O O Si O O O O O O O O O O Si Si O O O Si Si O Si O O Si O O O Si Si Si O Si O O Si O O O O O O O O Si O Si O O Si Si O Si O Si Si O Si O O O Hf O O Hf O O Hf O O O Hf O O Hf Hf Hf O O Hf Hf O O O Hf Hf O O O O O O O Hf O Hf Hf Hf O O O O O O O Hf O O Hf O O Hf O Hf O O O Hf Hf O Hf O O O O O O O O Hf Hf O Ce Eu O O Ce Ce Ce O O O O O O O Eu Ce O O O Ce O O O", "tags": "10011101101011011000001010011010111000100000101001110010001011000011011122122111111212222111221121222212211112121222111122112111111121211222212111111111111111111111111", "positions_angstrom": [[4.649, 10.38, 11.242], [8.244, 7.063, 5.44], [1.873, 1.411, 7.26], [3.245, 2.388, 14.04], [3.477, 3.7, 14.951], [2.387, 6.106, 10.379], [1.326, 9.439, 7.529], [7.372, 5.842, 11.47], [0.214, 3.117, 9.638], [7.905, 9.722, 8.736], [8.313, 0.466, 15.007], [9.821, 8.393, 6.719], [6.582, 9.762, 12.765], [10.226, 1.607, 13.513], [4.308, 3.884, 6.649], [2.278, 10.096, 12.444], [4.637, 1.869, 13.35], [9.495, 9.501, 9.066], [7.973, 9.884, 5.525], [5.726, 4.216, 5.926], [7.394, 2.097, 5.793], [3.8, 10.243, 7.754], [10.575, 1.287, 16.132], [7.485, 3.846, 7.842], [7.483, 5.792, 9.81], [7.238, 3.66, 6.229], [0.405, 1.994, 7.009], [1.843, 3.45, 9.524], [8.103, 7.121, 12.165], [1.698, 5.361, 7.996], [2.538, 6.838, 11.802], [2.68, 9.256, 8.376], [4.283, 3.745, 10.873], [3.264, 9.578, 11.246], [0.113, 2.472, 11.118], [7.784, 0.582, 7.855], [1.443, 4.853, 6.465], [3.001, 4.612, 5.954], [2.095, 2.542, 12.924], [8.394, 4.509, 5.451], [8.338, 4.94, 8.7], [3.43, 1.327, 7.649], [1.965, 6.646, 8.935], [0.536, 7.417, 8.992], [6.295, -0.044, 11.309], [4.382, 4.26, 8.253], [9.609, 4.307, 9.554], [0.031, 8.687, 8.121], [7.431, 8.528, 7.697], [2.41, 9.683, 9.908], [2.946, 5.825, 12.957], [3.676, 8.04, 11.643], [0.649, 3.451, 6.372], [0.347, 5.81, 5.662], [7.0, 9.687, 10.068], [4.195, 2.248, 6.562], [9.213, 5.822, 5.977], [9.158, 5.789, 7.604], [1.3, 8.949, 13.195], [9.852, 1.128, 6.129], [3.949, 6.395, 16.178], [0.501, 2.758, 12.66], [8.248, 0.815, 6.301], [3.086, 7.684, 8.316], [8.273, 8.459, 6.282], [10.147, 2.132, 8.404], [10.45, 0.644, 17.625], [3.518, 3.455, 9.49], [3.798, 1.894, 9.121], [9.481, 1.608, 14.94], [2.293, 8.578, 14.412], [7.821, 4.332, 11.937], [9.264, -0.039, 22.112], [5.34, 8.798, 22.812], [5.554, 0.39, 15.806], [4.066, 1.655, 24.01], [5.539, 5.118, 22.5], [3.066, 8.444, 20.374], [9.645, 6.824, 21.591], [1.25, 3.057, 19.587], [10.092, 1.84, 18.747], [10.42, 7.472, 17.522], [9.179, 6.822, 14.891], [2.96, 6.681, 23.756], [2.999, 4.108, 19.476], [1.172, 3.331, 22.317], [5.433, 1.585, 22.47], [7.893, -0.082, 23.648], [0.502, 5.328, 22.3], [9.235, -0.406, 17.578], [1.141, 5.411, 15.826], [2.067, -0.467, 19.98], [2.719, 3.334, 23.619], [3.52, 8.636, 24.205], [9.023, 2.628, 21.623], [7.277, 5.872, 21.465], [0.101, 1.529, 22.576], [0.096, 6.649, 19.401], [6.139, 7.067, 23.301], [6.988, 4.906, 23.997], [3.926, 3.238, 21.974], [6.454, 3.304, 22.093], [5.371, 7.997, 14.662], [8.854, 8.44, 23.61], [1.265, 7.276, 22.847], [6.633, 6.598, 19.679], [1.322, 1.332, 20.685], [5.316, 7.886, 16.847], [8.289, 2.331, 19.612], [8.114, 6.54, 23.171], [10.294, 9.308, 13.61], [9.262, 1.588, 24.129], [5.113, 5.303, 20.379], [1.588, 1.664, 24.182], [1.69, 5.09, 24.061], [1.244, -0.328, 22.641], [6.762, 1.488, 11.284], [5.848, -0.354, 19.899], [7.452, 8.534, 16.066], [1.557, 5.99, 20.761], [10.351, 8.768, 22.048], [3.993, 6.708, 22.098], [3.835, 0.162, 19.127], [4.919, 3.394, 19.708], [6.277, 9.475, 24.387], [8.572, 7.039, 16.947], [6.137, 9.465, 18.051], [4.805, 7.175, 18.696], [5.395, 1.607, 20.405], [3.354, 6.546, 20.014], [7.442, 0.05, 16.828], [0.427, 8.703, 20.148], [8.026, 3.232, 23.495], [8.526, 6.919, 19.064], [6.557, -0.143, 22.083], [10.385, 4.506, 19.614], [6.663, 6.288, 17.374], [6.787, 1.671, 23.978], [9.418, 4.964, 23.507], [3.943, -0.141, 22.134], [4.144, 4.946, 24.019], [9.972, 4.95, 14.954], [2.819, 0.055, 23.78], [7.67, 1.972, 17.462], [3.521, 0.932, 17.157], [2.85, 4.514, 17.016], [1.983, 2.506, 17.785], [7.589, 0.543, 19.657], [5.984, 3.259, 12.109], [4.504, 9.95, 14.214], [4.71, 5.859, 14.094], [4.791, 3.074, 17.709], [5.835, 5.796, 12.093], [8.903, 3.12, 15.173], [6.963, 3.818, 19.194], [2.946, 1.065, 15.021], [1.363, -0.126, 18.049], [6.1, 8.298, 20.743], [1.86, 7.647, 16.427], [6.99, 3.884, 16.695], [1.19, 7.674, 12.169], [0.106, 4.217, 13.228], [6.21, 4.458, 14.757], [8.271, 8.57, 13.751], [8.875, 5.056, 16.756], [2.073, 6.452, 18.382], [3.709, 9.169, 16.604]]}, "run_times": ["melt and quench of 2 cells with the learned potential PET-MAD, 64 runs (167 atoms): 2,068 to 5,262 s each on 4 vCPUs (AMD EPYC, Intel Xeon).", "r²SCAN relaxation in VASP, 128 runs (167 atoms): 1,281 to 13,931 s each on 16 vCPUs (AMD EPYC, Intel Xeon).", "HSE06 single point in VASP, 4 runs (167 atoms): 1,666 to 3,541 s each on 16 vCPUs (AMD EPYC, Intel Xeon)."]}